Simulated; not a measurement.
{"formula": "MnFe2Co3", "space_group": "P4/mmm", "property": "phonon spectrum", "method": {"name": "harmonic phonons by finite displacements in r²SCAN", "program": "The DFT code for the forces and phonopy 4.13 for the interpolation, with our own scripts for the force constants and sums", "known_error": "In our tests on crystals that r²SCAN makes magnetic metals, the highest optical frequency at Γ, without any longitudinal shift, was typically 4% from the measured one and at worst 19% (12 crystals), but it gave a stable ferromagnet (hcp Co) a large imaginary mode in two programs."}, "notes": ["The force constants are from frozen waves at 12 distinct wavevectors, on a superlattice that is at least 11 Å across.", "The electrons are smeared by 0.15 eV, which weakens any anomaly that comes from the Fermi surface.", "The sums over the modes are given whether or not the crystal survives to each temperature, and leave out anharmonicity, thermal expansion, the electrons' part and the spins' part.", "The k-points can move a metal's low modes far: in our tests a denser mesh raised one by half in one metal, and made a large imaginary one real in another.", "An instability that the Fermi surface causes between the calculated wavevectors could be missed, as could a weak one to a uniform strain.", "The Debye temperature is that of a Debye spectrum with the same mean frequency, and can lie far from the usual one, which rests on the sound waves.", "The dispersion's lines are in the reciprocal axes of the conventional cell, and run from Γ up to the wave that doubles the primitive cell. A point with * is interpolated, which is least sure for the lowest branches, and can make a real mode imaginary.", "The remaining notes are on the crystal's structure and ground state.", "r²SCAN puts the magnetic metals Cr, Fe and Co too low in energy beside many of their compounds, so one that has been made can seem unstable, most of all where that element is among its competing phases.", "r²SCAN can give a metal moments that are too large, or that the real one lacks, and can choose the wrong order."], "values": {"has_imaginary_modes": false, "highest_frequency_cm-1": 329, "optical_frequencies_at_gamma_cm-1": [158, 158, 160, 160, 199, 230, 247, 247, 259, 259, 278, 278, 283, 322, 325], "frequencies_at_zone_boundary_cm-1": {"Z": [84, 84, 84, 84, 109, 124, 215, 215, 217, 217, 269, 271, 271, 275, 275, 302, 312, 323], "R": [187, 187, 203, 203, 209, 210, 212, 217, 218, 219, 220, 226, 279, 281, 304, 314, 314, 319], "M": [189, 189, 205, 217, 227, 227, 236, 236, 244, 246, 246, 266, 281, 281, 291, 291, 316, 316], "X": [191, 193, 195, 204, 208, 208, 210, 215, 217, 220, 220, 226, 267, 298, 305, 308, 315, 318], "A": [202, 202, 202, 202, 219, 221, 224, 245, 254, 258, 258, 259, 259, 266, 307, 307, 308, 308]}, "dispersion_cm-1": {"(ζ, 0, 0)": {"ζ = 0": [0, 0, 0, 158, 158, 160, 160, 199, 230, 247, 247, 259, 259, 278, 278, 283, 322, 325], "ζ = 1/8*": [63, 64, 93, 149, 154, 163, 164, 220, 244, 244, 253, 255, 264, 275, 280, 296, 313, 319], "ζ = 1/4": [123, 124, 146, 156, 170, 177, 179, 234, 239, 246, 260, 264, 265, 270, 282, 305, 307, 324], "ζ = 3/8*": [163, 173, 176, 176, 192, 197, 219, 222, 235, 235, 236, 246, 247, 290, 300, 307, 313, 326], "ζ = 1/2": [191, 193, 195, 204, 208, 208, 210, 215, 217, 220, 220, 226, 267, 298, 305, 308, 315, 318]}, "(ζ, ζ, 0)": {"ζ = 0": [0, 0, 0, 158, 158, 160, 160, 199, 230, 247, 247, 259, 259, 278, 278, 283, 322, 325], "ζ = 1/8*": [75, 87, 135, 146, 156, 171, 174, 227, 248, 251, 254, 258, 265, 277, 288, 291, 307, 313], "ζ = 1/4": [130, 159, 177, 190, 198, 204, 224, 237, 238, 250, 268, 268, 278, 282, 283, 291, 292, 299], "ζ = 3/8*": [173, 199, 219, 219, 220, 220, 225, 226, 227, 238, 270, 276, 278, 279, 288, 290, 303, 309], "ζ = 1/2": [189, 189, 205, 217, 227, 227, 236, 236, 244, 246, 246, 266, 281, 281, 291, 291, 316, 316]}, "(0, 0, ζ)": {"ζ = 0": [0, 0, 0, 158, 158, 160, 160, 199, 230, 247, 247, 259, 259, 278, 278, 283, 322, 325], "ζ = 1/8*": [21, 21, 31, 141, 141, 175, 175, 187, 240, 243, 243, 261, 261, 278, 278, 285, 319, 326], "ζ = 1/4*": [42, 42, 61, 123, 123, 166, 190, 190, 236, 236, 254, 266, 266, 277, 277, 292, 314, 327], "ζ = 3/8*": [63, 63, 89, 104, 104, 143, 204, 204, 227, 227, 265, 269, 269, 276, 276, 299, 311, 325], "ζ = 1/2": [84, 84, 84, 84, 109, 124, 215, 215, 217, 217, 269, 271, 271, 275, 275, 302, 312, 323]}}, "density_of_states": {"bin_width_cm-1": 20, "percent_of_modes": [0, 0, 0, 1, 1, 1, 2, 3, 5, 10, 14, 14, 11, 11, 13, 12, 1]}, "mean_frequency_cm-1": 236, "mean_frequency_by_element_cm-1": {"Mn": 237, "Fe": 241, "Co": 232}, "debye_temperature_of_the_mean_frequency_K": 452, "widest_gap_cm-1": 0, "zero_point_energy_meV_per_atom": 43.9, "vibrational_free_energy_meV_per_atom": {"50 K": 44, "100 K": 43, "200 K": 32, "298 K": 12, "600 K": -91, "1000 K": -287}, "vibrational_entropy_J_per_K_mol_atoms": {"50 K": 0.6, "100 K": 4.7, "200 K": 15.5, "298 K": 23.9, "600 K": 40.3, "1000 K": 52.8}, "isochoric_heat_capacity_J_per_K_mol_atoms": {"50 K": 2.2, "100 K": 10.7, "200 K": 19.6, "298 K": 22.3, "600 K": 24.3, "1000 K": 24.7}, "isochoric_specific_heat_at_298_K_J_per_g_K": 0.39, "mean_on_site_force_constant_N_per_m": {"Mn": 192, "Fe": 201, "Co": 197}, "rms_displacement_along_one_axis_at_298_K_Å": {"Mn": 0.058, "Fe": 0.057, "Co": 0.057}, "rms_displacement_along_one_axis_at_0_K_Å": {"Mn": 0.037, "Fe": 0.037, "Co": 0.036}, "rms_displacement_by_axis_at_298_K_Å": {"Mn": {"c": 0.058, "perpendicular to c": 0.058}, "Fe": {"c": 0.058, "perpendicular to c": 0.057}, "Co": {"c": 0.057, "perpendicular to c": 0.057}}}, "structure": {"cell": {"a": 2.841, "c": 8.556}, "sites": [["Mn", "1a", 0, 0, 0], ["Fe", "2g", 0, 0, 0.3335], ["Co", "1d", 0.5, 0.5, 0.5], ["Co", "2h", 0.5, 0.5, 0.1752]], "relaxed_in": "r²SCAN", "starting_structure": "a calculated one from the Alexandria database"}, "ground_state": {"method": "r²SCAN", "program": "dft", "energy_above_hull_meV_per_atom": 2, "magnetic_order": "ferromagnetic"}, "notes_on_the_results": {"notes": ["The zone's boundary is listed only where a wave doubles the cell. The softest mode there has 51% of its kinetic energy on Co, 32% on Mn and 17% on Fe, and moves the atoms mostly perpendicular to c. Mn moves furthest.", "The spectrum has no gap wider than 6 cm⁻¹.", "The forces are those of its calculated ferromagnetic order at 0 K."]}, "run_times": {"this_property": ["r²SCAN single point (6 atoms, 1,152 k-points, spin-polarised): 21 s on 4 vCPUs (AMD EPYC).", "r²SCAN single point, 40 runs (spin-polarised): from 21 s (6 atoms, 1,152 k-points) to 4.7 min (24 atoms, 288 k-points) on 16 vCPUs, summing to 70 min.", "phonopy, phonon spectrum and thermal properties from given force constants (6 atoms): 2 s on 4 vCPUs (Intel Xeon).", "phonopy, phonon density of states from given force constants (6 atoms): 2 s on 4 vCPUs (Intel Xeon).", "phonopy, phonon dispersion from given force constants (6 atoms): 1 s on 4 vCPUs (Intel Xeon).", "Together these used 19 vCPU-hours."]}}